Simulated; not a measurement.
{"formula": "HgZn2Te3", "space_group": "Cc", "property": "piezoelectric response", "method": {"name": "r²SCAN+rVV10, from the Berry phases and stresses of strained cells, the Born charges and the vibrations at Γ, at 0 K, with the response to a field in r²SCAN", "program": "dft", "known_error": "In our tests of r²SCAN on three crystals like wurtzite, d₃₃ was 2 to 20% from the measured one, and a soft crystal's coefficients, or those whose electrons' and atoms' parts largely cancel, can be much further off."}, "notes": ["The coefficients are the independent ones of one domain, in Voigt's notation, with x along a and y in the plane of a and b. e is for a held strain, and d for a free crystal.", "The values leave out spin–orbit coupling.", "The remaining notes are on the crystal's structure and ground state.", "Without spin–orbit coupling, a narrow gap in r²SCAN+rVV10 of a compound of Sb, Te, Hg or Tl can be too wide as well as too narrow.", "With spin–orbit coupling a gap in r²SCAN+rVV10 is usually too narrow, so it needn't be nearer the real one than the gap without."], "caution": "Some of these results are doubtful; see the notes after them.", "values": {"largest_longitudinal_e_C_per_m2": 0.05, "largest_longitudinal_d_pC_per_N": 0.8, "largest_shear_d_pC_per_N": 2.0, "size_of_hydrostatic_d_pC_per_N": 0.3, "largest_longitudinal_g_mV_m_per_N": 6.8, "largest_thickness_coupling_k2_percent": 0.0, "largest_shear_thickness_coupling_k2_percent": 0.1, "largest_clamped_film_e31f_C_per_m2": 0.05, "largest_harvesting_figure_GPa": 0.0, "e_C_per_m2": {"e11": -0.03, "e12": 0.02, "e13": 0.0, "e15": -0.02, "e24": -0.04, "e26": 0.03, "e31": -0.02, "e32": 0.02, "e33": 0.03, "e35": 0.0}, "d_pC_per_N": {"d11": -0.5, "d12": 0.3, "d13": 0.1, "d15": -0.9, "d24": -1.8, "d26": 0.7, "d31": -0.5, "d32": 0.4, "d33": 0.5, "d35": 0.2}, "elastic_constants_GPa": {"C11": 82.0, "C12": 36.0, "C13": 30.2, "C22": 82.6, "C23": 30.0, "C33": 86.6, "C44": 17.8, "C55": 17.6, "C66": 23.2, "C15": 7.5, "C25": -7.3, "C35": 0.3, "C46": -7.3}}, "structure": {"cell": {"a": 7.609, "b": 13.22, "c": 7.603, "beta": 109.23}, "sites": [["Hg", "4a", 0, 0.0868, 0], ["Zn", "4a", 0.0021, 0.2538, 0.5027], ["Zn", "4a", 0.0018, 0.417, 0.0013], ["Te", "4a", 0.1088, 0.418, 0.3689], ["Te", "4a", 0.1344, 0.2604, 0.871], ["Te", "4a", 0.1372, 0.0925, 0.3911]], "relaxed_in": "r²SCAN+rVV10", "starting_structure": "a calculated one from the Alexandria database"}, "ground_state": {"method": "r²SCAN+rVV10", "program": "dft", "energy_above_hull_meV_per_atom": 4, "magnetic_order": "none"}, "notes_on_the_results": {"notes": ["The longitudinal e is largest in size along (x, y, z) = (0.95, 0.00, 0.33), at −0.05 C/m². Of that, +0.83 comes from the electrons with the atoms held, and −0.88 from the atoms' shifts.", "A plate's most nearly longitudinal thickness vibration has a coupling k² of under 0.1%, however the plate is cut. A shear thickness vibration's k² is up to 0.1%, with the normal along b. Its motion is along (x, y, z) = (0.82, 0.00, −0.57), with an e of 0.05 C/m² in size and a stiffness at zero field of 28.3 GPa. The static permittivity along that normal is 13.4.", "In a film that its substrate holds in the plane, the transverse coefficient e₃₁,f, which is the charge on its faces for a stretch in the plane, is up to 0.05 C/m² in size, with the film's normal along (x, y, z) = (−0.43, 0.78, 0.46). With that normal, e₃₁,f is +0.05 C/m² for a stretch along (x, y, z) = (−0.19, −0.57, 0.80), against +0.03 for one across that. Of the +0.05, −0.66 comes from the electrons with the atoms held, and +0.71 from the atoms' shifts. The harvesting figure e₃₁,f²/ε is under 0.1 GPa.", "In size, the largest longitudinal d is 0.8 pC/N, along (x, y, z) = (0.93, 0.00, 0.36). The largest voltage coefficient g of a plate with electrodes on its faces, which is d over the free crystal's permittivity, both along its normal, is 6.8 mV m/N, along (x, y, z) = (0.93, 0.00, 0.36). The largest shear coefficient of any cut is 2.0 pC/N in size, with the field along b, and the shear in a plane that contains the field. The hydrostatic coefficient, which is the polarisation that an equal pressure on all sides gives, is 0.3 pC/N in size.", "No total e here reaches 0.1 C/m², and two programs' values can differ by 0.02 C/m², so e and the figures that follow from it are rough."]}, "run_times": {"this_property": ["r²SCAN+rVV10 finite-difference Γ-point phonons with their ground state (12 atoms, 4×4×4 k-mesh): 4.0 min on 16 vCPUs (AMD EPYC).", "r²SCAN DFPT permittivity and Born charges with their ground state (12 atoms, 4×4×4 k-mesh, further k-points of its own for the field's response): 2.6 min on 16 vCPUs (AMD EPYC).", "r²SCAN+rVV10 single point with Berry-phase polarisation, 9 runs (12 atoms, 6×6×6 k-mesh): 1.8 to 3.1 min each on 16 vCPUs (AMD EPYC), summing to 22 min.", "Together these used 7.5 vCPU-hours."]}}